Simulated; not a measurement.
{"formula": "Sr3SnS4", "space_group": "I4/mmm", "property": "Bader charges", "method": {"name": "r²SCAN+rVV10, with Bader's analysis of the density", "program": "our DFT code", "known_error": "In our tests on over 100 crystals, our DFT code's and VASP's mean charges of an element differed by 0.01 e in the median, and by about 0.3 e at most, in perchlorates, where our DFT code's match a calculation with all the electrons."}, "notes": ["Sites are numbered by element in the order of the structure's list, and are given only where an element's atoms differ by 0.05 e or more.", "A Bader charge is not an oxidation state: in a salt it's usually smaller, and in an alloy it also counts how the atoms share the space.", "Our own script averages the atoms' charges, and gives any maximum of the density on a bond between two like atoms of a non-metal or metalloid to those atoms.", "The values leave out spin–orbit coupling.", "The remaining notes are on the crystal's structure and ground state.", "The gap in r²SCAN+rVV10 is typically 20 to 30% too narrow, by our tests.", "With spin–orbit coupling a gap in r²SCAN+rVV10 is usually too narrow, so it needn't be nearer the real one than the gap without."], "values": {"mean_charges_e": {"Sr": 1.52, "Sn": 1.01, "S": -1.39}, "charges_of_unlike_sites_e": {"S1": -1.35, "S2": -1.44}, "mean_basin_volumes_Å3": {"Sr": 18.6, "Sn": 24.0, "S": 33.1}}, "structure": {"cell": {"a": 5.963, "c": 11.948}, "sites": [["Sr", "2a", 0, 0, 0], ["Sr", "4d", 0, 0.5, 0.25], ["Sn", "2b", 0, 0, 0.5], ["S", "4c", 0, 0.5, 0], ["S", "4e", 0, 0, 0.2518]], "relaxed_in": "r²SCAN+rVV10", "starting_structure": "a calculated one from the Alexandria database"}, "ground_state": {"method": "r²SCAN+rVV10", "program": "our DFT code", "energy_above_hull_meV_per_atom": 32, "magnetic_order": "none"}, "run_times": {"this_property": ["Our DFT code, r²SCAN+rVV10 single point with Bader charges (8 atoms, 200 k-points): 15 s on 4 vCPUs (AMD EPYC)."]}}